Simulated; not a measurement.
{"formula": "Li2TiGeO5", "space_group": "P4/nmm", "property": "the electronic and static permittivities, Born charges and optical vibrations at Γ", "method": {"name": "the dielectric response, starting from the crystal as relaxed in B3LYP", "program": "our DFT code", "run_in": "B3LYP", "as_run": ["Our DFT code calculated the response to a field and the vibrations at Γ by perturbation theory in B3LYP, for the relaxed crystal. The force constants come from a coarser k-mesh than usual, and are corrected by the change that r²SCAN shows between the two."], "by_quantity": ["birefringence: B3LYP, of the electrons alone, at long wavelengths; in size", "refractive index: B3LYP, of the electrons alone, at long wavelengths"], "in_general": "Perturbation theory gives the electronic permittivity and, except in most magnets, the Born charges. Where it can't take the ground state's functional, another stands in. Harmonic vibrations give the ions' part. Against measurements, r²SCAN's electronic permittivity was typically 5% off (HSE06's 2%), at worst 31% high or 66% low, and the top frequency 3%. Across 120 crystals, r²SCAN's static permittivity was typically 4% off below 20, and 21% above. Our DFT code gives the electrons' response and force constants. A repeat uses VASP. Our own scripts take slopes where runs give only forces or Berry phases, impose symmetry and sum rules, find the modes, and apply Gonze and Lee's formulas."}, "notes": ["Our DFT code calculated the response to a field and the vibrations at Γ by perturbation theory in B3LYP, for the relaxed crystal. The force constants come from a coarser k-mesh than usual, and are corrected by the change that r²SCAN shows between the two."], "caution": "Some of these results are doubtful; see the notes after them.", "values": {"electronic_permittivity": 3.29, "static_permittivity": null, "refractive_index": 1.814, "birefringence": 0.073, "lowest_optical_vibration_at_Γ_in_cm⁻¹": -70, "highest_vibration_at_Γ_without_the_longitudinal_shift_in_cm⁻¹": 862, "highest_vibration_at_Γ_with_the_longitudinal_shift_in_cm⁻¹": 949}, "structure": {"origin_choice": 2, "cell": {"a": 6.638, "c": 4.495}, "sites": [["Li", "4d", 0, 0, 0], ["Ti", "2c", 0.25, 0.25, 0.3921], ["Ge", "2b", 0.75, 0.25, 0.5], ["O", "2c", 0.25, 0.25, 0.7684], ["O", "8i", 0.25, 0.5365, 0.2686]], "relaxed_in": "B3LYP", "starting_structure": "a calculated one from the Materials Project"}, "notes_on_the_results": {"notes": ["Electronic permittivity ε∞, with the ions held: 3.38 in the plane of a and b and 3.12 along c, with a mean of 3.29. Well below the gap and above the vibrations, the mean gives a refractive index of 1.814, and the birefringence is 0.073, with the lower index for a field along c.", "Born charges in e, as means over directions: Li +1.15 (principal values +1.00, +1.07 and +1.38), Ti +4.17 (principal values +3.48, +4.52 and +4.52), Ge +3.40 (principal values +2.38, +3.92 and +3.92), O1 −1.74 (principal values −3.01, −1.10 and −1.10), O2 −2.04 (principal values −3.26, −1.46 and −1.39).", "The static permittivity is too unsure to count as a result. A vibration at Γ is imaginary, at 70i cm⁻¹, so in B3LYP the crystal would distort, unless zero-point motion or heat holds it. The ions' response holds only at a minimum. Moving the atoms along the vibration at 70i cm⁻¹ would lower the space group to Aem2 or Pmn2_1, or further, depending on how its components are combined. From the electrons and the real vibrations alone, the static permittivity would be 10.7 in the plane of a and b and 8.96 along c, with a mean of 10.1.", "Optical vibrations at Γ, without the longitudinal shift, run from 70i to 862 cm⁻¹, and number 51. The lowest one's kinetic energy is 56% Li and 42% O, and the highest one's 82% O and 12% Ti. With the field that a long polar wave brings, the highest frequency in any direction is 949 cm⁻¹, and that vibration's kinetic energy is 74% O and 21% Ti.", "By site, the lowest vibration's kinetic energy is 56% Li and 38% O1."], "on_the_method": {"caveats": ["The static permittivity is too unsure to count as a result. A vibration at Γ is imaginary, at 70i cm⁻¹, so in B3LYP the crystal would distort, unless zero-point motion or heat holds it."]}}, "run_times": {"this_calculation": ["Our DFT code, B3LYP DFPT Γ-point phonons with their ground state (18 atoms, 16 k-points): 9.4 min on 16 vCPUs (Intel Xeon).", "Our DFT code, r²SCAN DFPT Γ-point phonons with their ground state (18 atoms, 16 k-points): 41 s on 4 vCPUs (Intel Xeon).", "Our DFT code, r²SCAN DFPT Γ-point phonons with their ground state (18 atoms, 48 k-points): 31 s on 16 vCPUs (AMD EPYC).", "Our DFT code, B3LYP single point (18 atoms, 16 k-points): 39 s on 16 vCPUs (Intel Xeon).", "Our DFT code, B3LYP DFPT permittivity and Born charges with their ground state (18 atoms, 16 k-points): 80 s on 16 vCPUs (AMD EPYC).", "Together these used 3.2 vCPU-hours."]}}